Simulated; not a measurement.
{"formula": "K2PbCl4", "space_group": "Pbam", "property": "spin–orbit splittings at the band edges", "method": {"name": "r²SCAN with spin–orbit coupling", "program": "dft", "known_error": "In our tests on 11 semiconductors with no atom heavier than tellurium, r²SCAN's split-off energies were typically 5% under the measured ones (in Carrier and Wei, arXiv:cond-mat/0403409), while its gaps are usually too narrow, and its spin splittings have had only one test against measurement (Sakano et al., arXiv:1205.3005)."}, "notes": ["The bands, and so the gap, were made self-consistent with spin–orbit coupling, with no atom moved.", "The crystal has an inversion, which with time reversal keeps every level twofold, so no band's spins are split.", "The ground state's gap with the coupling is from another run, whose band edges were sought in another way.", "Coordinates of k are in the reciprocal axes of the conventional cell.", "The remaining notes are on the crystal's structure and ground state.", "Without spin–orbit coupling, the gap in r²SCAN+rVV10 of a halide of Tl or Pb is typically about 10% too narrow.", "With spin–orbit coupling a gap in r²SCAN+rVV10 is usually too narrow, so it needn't be nearer the real one than the gap without."], "structure": {"cell": {"a": 7.739, "b": 12.482, "c": 4.423}, "sites": [["K", "4g", 0.0838, 0.3157, 0], ["Pb", "2b", 0, 0, 0.5], ["Cl", "4g", 0.2361, 0.0486, 0], ["Cl", "4h", 0.14, 0.7892, 0.5]], "relaxed_in": "r²SCAN+rVV10", "starting_structure": "a calculated one from the Alexandria database"}, "values": {"r²SCAN_gap_without_the_coupling_eV": 3.71, "r²SCAN_gap_with_the_coupling_eV": 3.22, "valence_top_at": "zone-boundary point k = (0, 0, 0.5)", "conduction_bottom_at": "Γ", "valence_spin_splitting_meV": 0, "valence_spin_splitting_coefficient_α_eV_Å": 0, "conduction_spin_splitting_meV": 0, "conduction_spin_splitting_coefficient_α_eV_Å": 0}, "ground_state": {"method": "r²SCAN+rVV10", "program": "dft", "energy_above_hull_meV_per_atom": 14, "magnetic_order": "none"}, "notes_on_the_results": {"notes": ["Without the coupling, neither edge is a threefold level that lies clear of the other bands, so no split-off energy is given."]}, "run_times": {"this_property": ["r²SCAN single point, 2 runs (14 atoms): 12 s (30 k-points) and 16 s (135 k-points) on 4 vCPUs (Intel Xeon 6975P-C).", "r²SCAN single point with band energies, 2 runs (14 atoms, 30 k-points): 19 s (bands at 28 k-points) and 31 s (bands at 50 k-points) on 4 vCPUs (Intel Xeon 6975P-C).", "r²SCAN+SOC single point with band energies (14 atoms, 30 k-points, with a search for the band edges over many further k-points): 15 s on 16 vCPUs (Intel Xeon).", "Together these used 9.2 vCPU-minutes."]}}